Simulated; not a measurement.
{"formula": "BaZn3Sb3", "space_group": "P6_3/m", "property": "relaxed structure and formation energy", "method": {"name": "r²SCAN+rVV10", "program": "dft"}, "notes": ["A learned potential took the relaxation's first steps, and DFT finished it. No distortion of lower symmetry was looked for, except any that an order of spins or orbitals brings, so the crystal may be unstable against one.", "The values with spin–orbit coupling rest on a further run, with no atom moved. All the others leave it out.", "The hull is built from a list of measured and predicted phases of these elements, in the same method. Most of those were relaxed by a learned potential and then loosely by DFT, which in a few left the potential's cell as it was.", "The states at the Fermi level are averaged over about 0.1 eV.", "The formation energy is relative to bcc Ba, hcp Zn and rhombohedral Sb.", "Our list of phases has no other structure of this formula, so none was compared."], "structure": {"cell": {"a": 10.4, "c": 4.574}, "sites": [["Ba", "2c", "1/3", "2/3", 0.25], ["Zn", "6h", 0.4044, 0.0625, 0.25], ["Sb", "6h", 0.3975, 0.3144, 0.25]], "relaxed_in": "r²SCAN+rVV10", "before_relaxation": {"source": "a calculated one from the Alexandria database", "space_group": "P6_3/m", "cell": {"a": 10.608, "c": 4.621}, "sites": [["Ba", "2c", "1/3", "2/3", 0.25], ["Zn", "6h", 0.4058, 0.0639, 0.25], ["Sb", "6h", 0.3988, 0.3151, 0.25]]}}, "values": {"formation_energy_eV_per_atom": -0.39, "energy_above_hull_meV_per_atom": 103, "cohesive_energy_eV_per_atom": 2.63, "band_gap_eV": 0.0, "states_at_fermi_level_per_eV_per_atom": 0.38, "unenhanced_sommerfeld_coefficient_mJ_per_K2_per_mol_of_atoms": 0.88, "density_g_per_cm3": 5.42, "volume_Å3_per_atom": 30.6, "magnetic_order": "none", "formation_energy_with_spin_orbit_eV_per_atom": -0.395, "band_gap_with_spin_orbit_eV": 0.0, "states_at_fermi_level_with_spin_orbit_per_eV_per_atom": 0.36, "dimensions_of_bonding": 3, "is_polar": false, "nearest_neighbours_Å": {"Zn–Sb": 2.64, "Ba–Sb": 3.54}, "neighbours": {"Ba": "9 Sb (6 at 3.54 and 3 at 4.04 Å) and 9 Zn (6 at 3.59 and 3 at 3.80 Å)", "Zn": "4 Sb (2 at 2.64, 1 at 2.66 and 1 at 2.82 Å), 3 Ba (2 at 3.59 and 1 at 3.80 Å) and 2 Zn at 3.67 Å", "Sb": "4 Zn (2 at 2.64, 1 at 2.66 and 1 at 2.82 Å), 3 Ba (2 at 3.54 and 1 at 4.04 Å) and 2 Sb at 4.06 Å"}, "lowest_mixture_of_other_formulas": [{"formula": "BaZn2Sb2", "space_group": "Pnma", "share_of_atoms": 0.714, "formation_energy_eV_per_atom": -0.667, "structure_is_from": "the Materials Project"}, {"formula": "ZnSb", "space_group": "Pbca", "share_of_atoms": 0.286, "formation_energy_eV_per_atom": -0.055, "structure_is_from": "the Materials Project"}], "energy_above_that_mixture_meV_per_atom": 103}, "notes_on_the_results": {"notes": ["No lower state came from starting with parallel spins."], "on_the_method": {"known_error": "On compounds with a large volume per atom in our tests, it missed measured formation enthalpies by 0.06 eV per atom and volumes by 1.7% on average. Its competing phases and elements may have used any of our builds. Put on one zero, their energies agreed within 0.13 meV per atom in nine of ten, but about one magnetic run in fifty ended in another state."}}, "run_times": {"relaxation_and_ground_state": ["The learned potential PET-MAD, first guess at the structure, which DFT may not use (14 atoms): 9 s on 4 vCPUs (Intel Xeon).", "r²SCAN+rVV10 single point, 2 runs (14 atoms): 12 s (128 k-points, light settings) and 15 s (45 k-points, spin-polarised) on 4 vCPUs (AMD EPYC).", "r²SCAN+rVV10 single point, 3 runs (14 atoms): from 5 s to 13 s (both of those: 128 k-points, spin-polarised, light settings) on 16 vCPUs, summing to 27 s.", "r²SCAN+rVV10 relaxation (14 atoms, 128 k-points, 6 steps): 19 s on 16 vCPUs (Intel Xeon).", "r²SCAN+rVV10 single point with band energies (14 atoms, 144 k-points, bands at 100 k-points): 21 s on 16 vCPUs (Intel Xeon).", "r²SCAN+rVV10 single point with density of states (14 atoms, 63 k-points, 504-point k-mesh for the density of states): 13 s on 16 vCPUs (Intel Xeon).", "r²SCAN+rVV10+SOC single point with density of states (14 atoms, 63 k-points, 504-point k-mesh for the density of states): 44 s on 16 vCPUs (Intel Xeon).", "Together these used 35 vCPU-minutes."]}}